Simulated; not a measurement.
{"formula": "K6MoBr12", "space_group": "R-3", "property": "orbital make-up of the electronic states", "method": {"name": "r²SCAN+rVV10, with Löwdin's projections of the states", "program": "our DFT code", "known_error": "In our tests on 61 crystals, our DFT code and VASP agreed within 0.05 eV on a centre and 1 point on a share nine times in ten, but another choice of orbitals often changes a share by 10 to 60% of itself, and typically moves a centre by 0.1 eV, or by 0.3 for an early metal's d and 0.7 for a metal's p."}, "notes": ["Our DFT code projects the states on free atoms' orbitals, made orthogonal by Löwdin's method, and our own script averages over energy, so counts and shares are approximate.", "A shell's centre is the mean energy of the middle 80% of its filled states, over all its element's atoms, and its marks are the means around their 10% and 90% points. Its count includes its share of the bonds, so a formally empty shell has one too.", "Energies are from the valence-band top, and states are counted down to −17 eV. A shell may have gaps between its marks, so its centre is a mean and needn't be a level. Weight in a distant band can pull a mark far out, and the centre too.", "The shares of the highest filled and the lowest empty state are means over any states that are degenerate with them. Those within 0.3 eV can differ, since a flatter band nearby can outweigh that state.", "The rest of the states lies in shells that aren't named, such as most elements' outer s, or in no orbital, as between the atoms. Most metals' empty p shells aren't projected on, so their neighbours' counts and shares take in part of that weight.", "These states are calculated without spin–orbit coupling, which would split Br 4p."], "caution": "The crystal's structure or ground state is in some doubt; see the notes after the results.", "values": {"filled_shells": {"K 3p": {"electrons_per_atom": 6.0, "centre_eV": -11.65, "lower_mark_eV": -11.9, "upper_mark_eV": -11.4}, "Mo 4d": {"electrons_per_atom": 4.7, "centre_eV": null, "lower_mark_eV": null, "upper_mark_eV": -1.6}, "Br 4p": {"electrons_per_atom": 5.5, "centre_eV": -1.08, "lower_mark_eV": -3.4, "upper_mark_eV": -0.1}}, "shares_within_0.3_eV_of_the_valence_band_top_percent": {"Br 4p": 97, "Mo 4d": 1, "the rest": 2}, "shares_within_0.3_eV_of_the_conduction_band_bottom_percent": {"Mo 4d": 54, "Br 4p": 44, "the rest": 2}, "shares_of_the_highest_filled_state_percent": {"Br 4p": 99, "the rest": 1}, "shares_of_the_lowest_empty_state_percent": {"Mo 4d": 56, "Br 4p": 42, "the rest": 3}}, "structure": {"cell": {"a": 12.632, "c": 17.156}, "sites": [["K", "18f", 0.0143, 0.2598, 0.5968], ["Mo", "3a", 0, 0, 0], ["Br", "18f", 0.0111, 0.2545, 0.4115], ["Br", "18f", 0.0928, 0.9076, 0.9168]], "relaxed_in": "r²SCAN+rVV10", "starting_structure": "a calculated one from the Alexandria database"}, "ground_state": {"method": "r²SCAN+rVV10", "program": "our DFT code", "energy_above_hull_meV_per_atom": 143, "magnetic_order": "none"}, "notes_on_the_results": {"notes": ["Part of Mo 4d lies far down, among the s bands, which pull its lower mark down to −7.5 eV, and can pull its centre too, which comes out at −3.68 eV, so neither is given as a value.", "The highest energy at which K 3p holds most of the states is −11.30 eV, and the next band begins 7.00 eV above that.", "The remaining notes are on the crystal's structure and ground state.", "At its size, the gap in r²SCAN+rVV10 is typically 20 to 40% too narrow, by our tests, and can be under half the real one."]}, "run_times": {"this_property": ["Our DFT code, r²SCAN+rVV10 single point with density of states (19 atoms, 4×4×4 k-mesh, 6×6×6 k-mesh for the density of states): 49 s on 16 vCPUs (Intel Xeon)."]}}